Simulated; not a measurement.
{"formula": "RbMgFeF6", "space_group": "Imma", "property": "band gap", "method": {"name": "HSE06, without phonons or spin–orbit coupling", "program": "dft", "known_error": "In our tests on 44 magnetic insulators of 3d metals, HSE06 missed the measured gap, mostly an edge of absorption, by 0.7 eV on average, and was usually too wide."}, "notes": ["Excitations within a partly filled d shell can absorb light far below this gap.", "Coordinates of k are in the reciprocal axes of the conventional cell.", "The remaining notes are on the crystal's structure and ground state.", "r²SCAN+U can choose the wrong magnetic order, or give one to a crystal that really has none."], "values": {"band_gap_eV": 5.15, "gap_type": "direct", "valence_top_at": "zone-boundary point k = (0.5, 0.5, 0)", "conduction_bottom_at": "zone-boundary point k = (0.5, 0.5, 0)", "least_direct_gap_eV": 5.15, "sizes_of_the_largest_moments_within_atomic_spheres_μB": {"Fe": 4.11}}, "structure": {"cell": {"a": 7.189, "b": 7.351, "c": 10.316}, "sites": [["Rb", "4e", 0, 0.25, 0.5983], ["Mg", "4c", 0.25, 0.25, 0.25], ["Fe", "4a", 0, 0, 0], ["F", "4e", 0, 0.25, 0.3184], ["F", "4e", 0, 0.25, 0.9327], ["F", "16j", 0.1933, 0.0549, 0.1218]], "relaxed_in": "r²SCAN+U (U = 2.5 eV on Fe)", "starting_structure": "a guess, made by putting other elements into a known structure and scaling its cell"}, "ground_state": {"method": "r²SCAN+U", "program": "dft", "energy_above_hull_meV_per_atom": 4, "band_gap_eV": 3.8, "magnetic_order": "antiferromagnetic"}, "notes_on_the_results": {"notes": ["The conduction bands are as low at the zone-boundary point k = (0, 0.5, 0.5), to within 0.01 eV."]}, "run_times": {"this_property": ["HSE06 single point with band energies (18 atoms, 3×3×3 k-mesh, bands at 5 k-points, spin-polarised): 70 s on 16 vCPUs (Intel Xeon)."]}}